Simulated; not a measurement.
{"formula": "Sr2MgSb2", "space_group": "Cmc2_1", "property": "point defect", "of": {"defect": "Mg on Sr's site", "site": ["Sr", "4a", 0, 0.0293, 0]}, "method": {"name": "HSE06 supercell at one k-point, with the atoms held where r²SCAN+rVV10 left them after a search in PBEsol, and corrected for its size", "program": "VASP 6.6.1, with our DFT code for the band gap and the permittivities, and pydefect 0.10.1 for the correction"}, "notes": ["Charges from +2 to −2 were calculated, in a supercell of 50 atoms whose images lie 12.2 Å apart. There, at one mean-value k-point, away from Γ, VASP relaxed 18 defect structures with PBEsol, and then, with r²SCAN+rVV10, the best at each charge that the defect held. A relaxation stops, often at its first step in the second functional, once it is predicted to gain under 4 meV more in the first or 8 meV in the second, and that gain is counted. One that runs out of steps may have up to 50 meV left. The size correction (after Kumagai and Oba) uses a static permittivity of 13.9 to 14.4 by axis. Of two sites it is on the one that is lowest at a charge of 0, by 0.44 eV in PBEsol. Its other charges were started only there, and on another site its levels may differ.", "An electron that might trap itself beside it wasn't sought. Only the nearest neighbours are listed, so longer bonds may be left out.", "The remaining notes are on the crystal's structure and ground state.", "Without spin–orbit coupling, a narrow gap in r²SCAN+rVV10 of a compound of Sb, Te, Hg or Tl can be too wide as well as too narrow.", "With spin–orbit coupling a gap in r²SCAN+rVV10 is usually too narrow, so it needn't be nearer the real one than the gap without."], "structure": {"cell": {"a": 4.766, "b": 17.834, "c": 7.938}, "sites": [["Sr", "4a", 0, 0.0293, 0], ["Sr", "4a", 0, 0.2027, 0.3264], ["Mg", "4a", 0, 0.4051, 0.1545], ["Sb", "4a", 0, 0.1713, 0.7423], ["Sb", "4a", 0, 0.4364, 0.7891]], "relaxed_in": "r²SCAN+rVV10", "starting_structure": "a calculated one, made by putting other elements into a structure from the Materials Project or the Crystallography Open Database and relaxing it with the learned potential PET-OMat"}, "values": {"host_band_gap_eV": 1.36, "stable_charges": [0], "transition_levels": []}, "ground_state": {"method": "r²SCAN+rVV10", "program": "our DFT code", "energy_above_hull_meV_per_atom": 0, "magnetic_order": "none"}, "notes_on_the_results": {"notes": ["VASP then ran HSE06 on two of the defect's structures and on the perfect cell, with the atoms held. Those are the states that were stable in r²SCAN or might become so, and the hybrid hasn't tested any other charge. The valence-band top is the perfect cell's highest level, moved by r²SCAN's step from its k-point to the true top, and the gap of 1.4 eV is HSE06's by our DFT code. These values leave out spin–orbit coupling, which narrows the ground state's gap by 0.16 eV.", "The defect is neutral at every Fermi level, with no level found in the gap. No positive state was found to be stable in the gap. No negative state was found to be stable in the gap (though the crossing (0/−1) lies only 0.41 eV inside the conduction band).", "Counting from the valence-band top, the study from r²SCAN+rVV10's energies, in the same gap, has no level in the gap.", "At a charge of 0, it has 5 Sb at 2.93 to 3.38 Å and 4 Mg at 3.46 to 3.65 Å, where Sr had 5 Sb at 3.26 to 3.36 Å and 4 Mg at 3.48 to 3.82 Å."], "on_the_method": {"known_error": "This sort of defect wasn't checked systematically, but donors' levels deeper than 0.1 eV were 0.3 eV from measured ones on average, and anion vacancies' 0.5 eV."}}, "run_times": {"this_property": ["Our DFT code, r²SCAN single point, 2 runs (10 atoms): 13 s (36 k-points) and 25 s (144 k-points) on 4 vCPUs (AMD EPYC).", "Our DFT code, r²SCAN single point with band energies, 3 runs (10 atoms, 36 k-points): from 17 s (bands at 11 k-points) to 43 s (bands at 62 k-points) on 4 vCPUs (AMD EPYC), summing to 80 s.", "Our DFT code, HSE06 single point with band energies (10 atoms, 48 k-points, bands at 2 k-points): 97 s on 16 vCPUs (Intel Xeon).", "Our DFT code, r²SCAN single point with band energies (10 atoms, 72 k-points, bands at 4 k-points): 14 s on 4 vCPUs (Intel Xeon).", "Our DFT code, r²SCAN DFPT Γ-point phonons, permittivity and Born charges with their ground state (10 atoms, 80 k-points, 270-point k-mesh for the density and further k-points of its own for the field's response): 3.3 min on 16 vCPUs (Intel Xeon).", "pydefect, finite-size charge corrections, 17 runs: 2 to 4 s each on 4 vCPUs (Intel Xeon), summing to 55 s.", "Its runs, timed or not, include those on the perfect crystal, and the semilocal search for the defect's structures."]}}